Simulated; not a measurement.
{"material": "SnSSe (S–Sn–Se from the bottom) on SnSSe (Se–Sn–S from the bottom), antiparallel", "series": ["One layer on SnSSe (Se–Sn–S from the bottom), antiparallel, on a common lattice: the upper layer changes", "SnSSe (S–Sn–Se from the bottom) on one layer, antiparallel, on a common lattice: the lower layer changes", "Bilayers of one compound, octahedral (T), in which one layer is the mirror image of the other: the compound changes"], "method": "Plane-wave PAW DFT in VASP, with static nuclei and a dipole correction, for a free-standing stack. It's relaxed in r²SCAN+rVV10 at 380 eV and 12×12 k-points, and again in each of rev-vdW-DF2, optB86b-vdW and LDA, on that method's own lattice. The lattice is the lone layer's. HSE06-D3(BJ) gives single points on the r²SCAN+rVV10 structures, at 350 eV and 9×9 k-points. Levels are generalised Kohn–Sham ones, on the mesh and the lines of symmetry, or for HSE06 on its mesh and at the main method's edges and valleys. Spin–orbit coupling is left out unless it's named, and starts with spin were tried in r²SCAN+rVV10. Each layer's type of structure is assumed, and it may never have been made in that form. The whole upper layer is shifted along the cell's long diagonal, and at each shift only its mean place in the plane is held. Each stacking keeps its symmetry, which in the hollows is threefold. Barriers and stresses are read from a Fourier series through those energies and slopes. Real bilayers switch by moving their walls, so the barrier gives no coercive field. The FFT grids are set by hand, so that compared runs share them, and VASP warns wherever one is under its accurate size.", "definitions": "In the eclipsed stacking the facing anions lie over each other, and the hollow ones are a third and two thirds of the cell's long diagonal from it. A stacking's letters are its planes' sites from the bottom, with capitals for the anions and a space between layers. Two layers are parallel if the sites run the same way from the first plane of each to its second. The binding energy is against the layers alone on the same lattice, per area of one interface, and a spacing is between the facing planes of atoms. The potential's step is the electrostatic potential in the vacuum above less that below, and so is positive where the dipole points up. An electron's vacuum level is that much higher below than above. The polarisation is the dipole per area, which is ε₀ times the step. The moved electrons are those that cross the middle of a gap as the layers are put together.", "known_errors": ["Against measurements, r²SCAN+rVV10's mean absolute error, as a share of their mean, is 16% for the steps of BN's and four dichalcogenides' parallel stacks of 2 to 6 layers (chiefly Wang et al., arXiv:2108.07659, and Cao et al., arXiv:2407.20303; 14 values, mostly too low; 18% in changes between like cases, with 13 of 16 the right way; mark met); 2.8% for a BN bilayer's steps up to 1.7 GPa (arXiv:2609.30491; 5 values, mostly too high; 13% in changes between like cases, with 10 of 10 the right way; mark met); 6% for the splittings at K between the layers of WSe₂ (2 values; 36% in changes between like cases, with 1 of 1 the right way; mark met); 7% for bilayers' shear modes (10 values, mostly too low; 29% in changes between like cases, with 4 of 4 the right way; mark met); 6% for their breathing modes (7 values, mostly too low; 48% in changes between like cases, with 5 of 5 the right way; mark met); 51% for a shear wall's width in WS₂ (Weston et al., arXiv:1911.12664, who don't define it; 1 value, too high; mark missed); 0.3% for hexagonal layers' lattice constants, against their bulk crystals' (11 values, mostly too high; 2.2% in changes between like cases, with 53 of 53 the right way; mark met); 1.6% for the distances between layers' middles, against their bulk crystals' (13 values, mostly too high; 3.4% in changes between like cases, with 67 of 67 the right way; mark met). The marks are our own, and were set beforehand.", "Barriers and binding energies weren't checked against measurements. In an early sample of these bilayers, the bridge's energy differs from the RPA's by 6% (40 cases, and 30% at worst) in r²SCAN+rVV10, and by 77% (40 cases, mostly above, and 124% at worst) in HSE06-D3(BJ). Neither the RPA nor HSE06-D3(BJ) has its own spacings, on which that energy depends steeply.", "The LDA has no long-range dispersion. Its binding energies in an early sample of bilayers differ from r²SCAN+rVV10's by 34% (144 cases, mostly below, and 50% at worst).", "In an early sample, Quantum ESPRESSO differs from VASP by 7% (47 cases, mostly below, and at worst −9.9 against +1.9 mV) in the step, and 11% (56 cases, mostly below, and 18% at worst) in the bridge's energy. Each such percentage is the sum of the differences' sizes over the sum of the values'. A later case can differ by more than the sample's worst.", "A Janus layer's own step differs between the codes through Quantum ESPRESSO's potentials, which were made for PBE. In one MoSSe layer its step is 11% under VASP's with PseudoDojo's and 5% over with SG15's, while harder potentials move VASP's by under 2%.", "Band edges and gaps weren't checked against measurements. These methods' gaps, HSE06's included, are usually under a free layer's quasiparticle gap."], "layers_from_the_bottom": [{"layer": "SnSSe (Se–Sn–S from the bottom)", "structure": "octahedral (T)", "r²SCAN+rVV10": {"own_lattice_constant_A": 3.736, "strain_percent": 0.0, "size_of_its_own_step_V": 0.301}}, {"layer": "SnSSe (S–Sn–Se from the bottom)", "structure": "octahedral (T)", "r²SCAN+rVV10": {"own_lattice_constant_A": 3.736, "strain_percent": 0.0, "size_of_its_own_step_V": 0.301}}], "symmetry": "The two hollow stackings are each other's mirror images, with the same energy and opposite dipoles. So only the first is listed, and the bridge and the eclipsed stacking have no vertical dipole.", "lattice_constant_A": {"r²SCAN+rVV10": 3.736, "rev-vdW-DF2": 3.758, "optB86b-vdW": 3.751, "LDA": 3.696}, "binding_energy_in_the_lower_hollow_meV_per_A2": {"r²SCAN+rVV10": 15.57, "LDA": 11.7}, "stackings": {"first hollow": {"sites": "AcB CaB", "spacing_A": {"r²SCAN+rVV10": 3.001, "rev-vdW-DF2": 2.852, "optB86b-vdW": 2.869, "LDA": 2.681}, "potential's_step_mV": {"r²SCAN+rVV10": -18.6, "rev-vdW-DF2": -37.5, "optB86b-vdW": -34.7, "LDA": -49.6, "HSE06-D3(BJ)": -13.2}, "upward_force_left_on_the_upper_layer_eV_per_A_per_cell": {"HSE06-D3(BJ)": -0.083}, "electrons_moved_up_1e12_per_cm2": {"r²SCAN+rVV10": [0.69]}, "rise_of_the_mean_potential_at_the_atoms_between_the_layers_mV": {"r²SCAN+rVV10": -20.4, "rev-vdW-DF2": -40.4, "rev-vdW-DF2 with spin–orbit coupling": -40.2, "optB86b-vdW": -37.4, "LDA": -54.1, "HSE06": -14.2}, "shear_mode_of_rigid_layers_per_cm": {"r²SCAN+rVV10": 17.9, "rev-vdW-DF2": 19.7, "optB86b-vdW": 19.4, "LDA": 22.3}, "breathing_mode_of_rigid_layers_per_cm": {"r²SCAN+rVV10": 28.8, "rev-vdW-DF2": 29.5, "optB86b-vdW": 29.3, "LDA": 32.1}, "gap_eV": {"r²SCAN+rVV10": 1.196, "rev-vdW-DF2": 0.74, "rev-vdW-DF2 with spin–orbit coupling": 0.607, "optB86b-vdW": 0.758, "LDA": 0.711, "HSE06": 1.616}, "valence_and_conduction_edges_against_the_vacuum_above_eV": {"r²SCAN+rVV10": [-6.371, -5.175], "rev-vdW-DF2": [-6.176, -5.435], "rev-vdW-DF2 with spin–orbit coupling": [-6.031, -5.423], "optB86b-vdW": [-6.125, -5.367], "LDA": [-6.139, -5.428], "HSE06": [-6.587, -4.972]}, "their_places": {"r²SCAN+rVV10": ["Γ, with 3% and 97% on the layers from the bottom", "M, with 65% and 35% on the layers from the bottom"], "rev-vdW-DF2 with spin–orbit coupling": ["Γ, with 1% and 99% on the layers from the bottom", "M, with 69% and 31% on the layers from the bottom"], "HSE06": ["Γ, with 5% and 95% on the layers from the bottom", "M, with 62% and 38% on the layers from the bottom"]}}, "bridge": {"sites": "midway between the hollows", "energy_over_the_first_hollow_meV_per_cell": {"r²SCAN+rVV10": 19.09, "LDA": 26.77, "HSE06-D3(BJ)": 29.13}, "spacing_A": {"r²SCAN+rVV10": 3.156, "LDA": 2.864}, "upward_force_left_on_the_upper_layer_eV_per_A_per_cell": {"HSE06-D3(BJ)": -0.08}}, "eclipsed": {"sites": "AcB BcA", "energy_over_the_first_hollow_meV_per_cell": {"r²SCAN+rVV10": 82.72, "optB86b-vdW": 95.28, "LDA": 93.64, "HSE06-D3(BJ)": 125.82}, "spacing_A": {"r²SCAN+rVV10": 3.798, "rev-vdW-DF2": 3.697, "optB86b-vdW": 3.69, "LDA": 3.652}, "upward_force_left_on_the_upper_layer_eV_per_A_per_cell": {"HSE06-D3(BJ)": -0.063}}}, "sliding_between_the_hollows": {"change_in_the_step_from_the_first_to_the_second_mV": {"r²SCAN+rVV10": 37.2, "rev-vdW-DF2": 75.1, "optB86b-vdW": 69.3, "LDA": 99.1, "HSE06-D3(BJ)": 26.4}, "half_the_change_in_polarisation_pC_per_m": {"r²SCAN+rVV10": 0.165, "rev-vdW-DF2": 0.332, "optB86b-vdW": 0.307, "LDA": 0.439, "HSE06-D3(BJ)": 0.117}, "methods_agree_on_that_change's_sign": "yes", "barrier_from_the_lower_hollow_meV_per_cell": {"r²SCAN+rVV10": 19.09, "LDA": 26.77}, "barrier_from_the_lower_hollow_meV_per_A2": {"r²SCAN+rVV10": 1.579, "LDA": 2.263}, "largest_shear_stress_out_of_the_lower_hollow_MPa": {"r²SCAN+rVV10": 373.0, "optB86b-vdW": 429.0, "LDA": 544.0}}, "lone_wall_between_opposite_domains": {"model": "These are worked out from each method's sliding curve and the layer's stiffness, by the continuum Frenkel–Kontorova model of two flat sheets that share the strain, and not from a cell with a wall in it. A shear wall runs along the slip, and a tensile one across it. The width is the slip over its steepest gradient.", "layer's_C11_and_C12_N_per_m": {"r²SCAN+rVV10": [76.1, 18.9], "rev-vdW-DF2": [66.6, 16.1], "optB86b-vdW": [67.7, 16.4], "LDA": [72.2, 17.8]}, "shear_wall's_energy_eV_per_nm": {"r²SCAN+rVV10": 0.765, "rev-vdW-DF2": 0.788, "optB86b-vdW": 0.784, "LDA": 0.89}, "shear_wall's_width_nm": {"r²SCAN+rVV10": 3.62, "rev-vdW-DF2": 3.15, "optB86b-vdW": 3.2, "LDA": 2.92}, "tensile_wall's_energy_eV_per_nm": {"r²SCAN+rVV10": 1.249, "rev-vdW-DF2": 1.28, "optB86b-vdW": 1.274, "LDA": 1.451}, "tensile_wall's_width_nm": {"r²SCAN+rVV10": 5.91, "rev-vdW-DF2": 5.12, "optB86b-vdW": 5.2, "LDA": 4.76}}, "r²SCAN+rVV10_along_the_long_diagonal": {"shift_from_the_eclipsed_stacking_A": [0.0, 1.079, 2.157, 2.696, 3.236], "energy_meV_per_cell": [82.72, 54.87, 0.0, 10.95, 19.09], "spacing_A": [3.798, 3.479, 3.001, 3.084, 3.156], "potential's_step_mV": [0.0, -2.5, -18.6, -12.0, 0.0]}, "r²SCAN+rVV10_structure_in_the_first_hollow": {"cell_A": [[3.2357, -1.8681, 0.0], [3.2357, 1.8681, 0.0], [0.0, 0.0, 24.0]], "fractional_positions": {"Se": "0.6667 0.6667 0.3105; 0.0000 0.0000 0.6895", "Sn": "0.3333 0.3333 0.3772; 0.6667 0.6667 0.6228", "S": "0.0000 0.0000 0.4375; 0.3333 0.3333 0.5625"}}, "run_times": ["r²SCAN+rVV10 relaxation in VASP, 7 runs (3 to 6 atoms): 120 to 366 s each on 8 vCPUs (AMD EPYC, Intel Xeon).", "r²SCAN+rVV10 relaxation in VASP, 4 runs (6 atoms): 327 to 485 s each on 16 vCPUs (AMD EPYC).", "r²SCAN+rVV10 single point and bands in VASP (6 atoms): 118 s on 16 vCPUs (Intel Xeon).", "r²SCAN+rVV10 single points in VASP (6 atoms): 325 s on 8 vCPUs (AMD EPYC).", "rev-vdW-DF2 relaxation in VASP, 9 runs (3 to 6 atoms): 70 to 246 s each on 8 vCPUs (AMD EPYC, Intel Xeon).", "rev-vdW-DF2 single point and bands in VASP (6 atoms): 97 s on 8 vCPUs (AMD EPYC).", "rev-vdW-DF2 single point and bands with spin–orbit coupling in VASP (6 atoms): 314 s on 16 vCPUs (AMD EPYC).", "rev-vdW-DF2 single points in VASP (6 atoms): 233 s on 8 vCPUs (AMD EPYC).", "optB86b-vdW relaxation in VASP, 9 runs (3 to 6 atoms): 31 to 204 s each on 8 vCPUs (AMD EPYC, Intel Xeon).", "optB86b-vdW single point and bands in VASP (6 atoms): 65 s on 8 vCPUs (AMD EPYC).", "optB86b-vdW single points in VASP (6 atoms): 154 s on 8 vCPUs (AMD EPYC).", "LDA relaxation in VASP, 9 runs (3 to 6 atoms): 21 to 273 s each on 8 vCPUs (AMD EPYC, Intel Xeon).", "LDA single point and bands in VASP (6 atoms): 80 s on 8 vCPUs (AMD EPYC).", "LDA single points in VASP (6 atoms): 201 s on 8 vCPUs (AMD EPYC).", "HSE06-D3(BJ) single point in VASP, 3 runs (6 atoms): 670 to 1,258 s each on 32 vCPUs (AMD EPYC).", "r²SCAN+rVV10 single points with spin in VASP (6 atoms): 274 s on 8 vCPUs (AMD EPYC).", "r²SCAN+rVV10 single points of the layers, together and alone, in VASP (6 atoms): 172 s on 8 vCPUs (AMD EPYC)."]}